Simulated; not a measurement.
{"formula": "CeB2C", "space_group": "R-3m", "property": "plasma frequency and Fermi velocity", "method": {"name": "r²SCAN", "program": "The DFT code and BoltzTraP2 26.3.1", "known_error": "In our tests on 28 metals, its plasma frequencies missed the measured ones by 13% in the median and were mostly too high, most of all in the magnets Fe and FeSn, at 1.7 and 2.6 times the measured."}, "notes": ["BoltzTraP2 interpolated the bands from 13268 irreducible k-points. The sums over the Fermi surface are at 300 K, without spin–orbit coupling. The plasma frequency is Drude's, unscreened. All electrons are taken to have one mean free path λ, which isn't calculated. Correlations that make electrons heavier are left out.", "These are the figures of the magnetic order that is given, and can change much with that order.", "Where Ce's 4f states lie at the Fermi level, their correlation can make the real velocity and plasma frequency far lower.", "The remaining notes are on the crystal's structure and ground state.", "r²SCAN leaves the 4f electron of trivalent Ce at the Fermi level, which can make an insulator a metal. A partly filled 4f shell has several states in r²SCAN, and a calculation can end in one that is up to 0.1 eV per atom above the lowest.", "r²SCAN can give a metal moments that are too large, or that the real one lacks, and can choose the wrong order."], "caution": "The crystal's structure or ground state is in some doubt; see the notes after the results.", "structure": {"cell": {"a": 6.617, "c": 11.304}, "sites": [["Ce", "3a", 0, 0, 0], ["Ce", "6c", 0, 0, 0.3126], ["B", "18g", 0.2754, 0, 0.5], ["C", "9d", 0.5, 0, 0.5]], "relaxed_in": "r²SCAN", "starting_structure": "a measured one from the Crystallography Open Database"}, "values": {"plasma_frequency_eV": 2.07, "rms_fermi_velocity_1e5_m_per_s": 1.79, "resistivity_times_mean_free_path_1e-16_ohm_m2": 28.8, "lowest_plasma_frequency_eV": 1.46, "highest_plasma_frequency_eV": 2.31, "resistivity_times_mean_free_path_along_best_axis_1e-16_ohm_m2": 23.4, "resistivity_times_mean_free_path_along_worst_axis_1e-16_ohm_m2": 52.9}, "ground_state": {"method": "r²SCAN", "program": "dft", "energy_above_hull_meV_per_atom": 0, "magnetic_order": "antiferromagnetic"}, "notes_on_the_results": {"notes": ["The plasma frequency is 2.31 eV in the ab plane and 1.46 along c, with a root mean square of 2.07. On their own k-mesh, these sums have 0.61 states per eV and atom at the Fermi level.", "The resistivity times λ is 23.4 × 10⁻¹⁶ Ω m² in the ab plane and 52.9 along c, with a harmonic mean of 28.8.", "The remaining notes are on the crystal's structure and ground state.", "Learned potentials relaxed some other structures of this formula and put them higher, and DFT didn't calculate them, so one may still be lower."]}, "run_times": {"this_property": ["r²SCAN single point with band energies, 43 runs (24 atoms, 320 k-points, spin-polarised): from 38 s (bands at 80 k-points) to 2.5 min (bands at 604 k-points) on 16 vCPUs (AMD EPYC), summing to 74 min.", "BoltzTraP2, band interpolation and Boltzmann transport, 5 runs (24 atoms, 26 bands): from 6 s (80 irreducible k-points) to 19 s (1,465 irreducible k-points) on 4 vCPUs (AMD EPYC), summing to 45 s.", "BoltzTraP2, band interpolation and Boltzmann transport, 2 runs (24 atoms, 26 bands): 1.8 min (4,613 irreducible k-points) and 18 min (13,268 irreducible k-points) on 32 vCPUs.", "Together these used 30 vCPU-hours."]}}